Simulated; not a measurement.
{"formula": "CsCr2SnO8", "space_group": "C2/m", "property": "band gap", "method": {"name": "HSE06, without phonons or spin–orbit coupling", "program": "dft", "known_error": "In our tests HSE06 and r²SCAN disagreed on which magnets are half-metals, as on Co₂MnSi and Co₂FeSi, and we have no test of one spin's gap against measurement."}, "notes": ["HSE06 exaggerates a metal's splitting of the spins, and can make a half-metal of one that really has no such gap, or no moments.", "The calculation keeps the crystal's symmetry, so it could miss a gap that needs orbitals or charges to order, or atoms to pair.", "The remaining notes are on the crystal's structure and ground state.", "r²SCAN+U can choose the wrong magnetic order, or give one to a crystal that really has none."], "caution": "The crystal's structure or ground state is in some doubt; see the notes after the results.", "values": {"band_gap_eV": 0.0, "gap_of_one_spin_eV": 4.42, "sizes_of_the_largest_moments_within_atomic_spheres_μB": {"Cr": 0.45}}, "structure": {"cell": {"a": 8.75, "b": 5.62, "c": 8.603, "beta": 97.34}, "sites": [["Cs", "2a", 0, 0, 0], ["Cr", "4i", 0.3835, 0, 0.6915], ["Sn", "2c", 0, 0, 0.5], ["O", "4i", 0.2347, 0, 0.5475], ["O", "4i", 0.324, 0, 0.8596], ["O", "8j", 0.0102, 0.2523, 0.3283]], "relaxed_in": "r²SCAN+U (U = 1 eV on Cr)", "starting_structure": "a calculated one from the Alexandria database"}, "ground_state": {"method": "r²SCAN+U", "program": "dft", "energy_above_hull_meV_per_atom": 79, "band_gap_eV": 0.0, "band_gap_with_spin_orbit_eV": 0.0, "magnetic_order": "ferromagnetic", "kind_of_order_is_decided_in_this_method": false}, "notes_on_the_results": {"notes": ["It is a half-metal in HSE06: the minority spin has a gap of 4.42 eV, with the Fermi level about 2.9 eV above the gap's lower edge.", "In r²SCAN+U it is a half-metal too.", "The remaining notes are on the crystal's structure and ground state.", "The magnetic order is undecided, since the lowest states are too close to rank with confidence.", "The ground state's Fermi level lies about 0.5 eV above a gap of about 2.0 eV, with 1 electron between them for every 12 atoms.", "The crystal comes out as a metal with its U, which suits insulators: a U favours moments, and an order of charges or orbitals that would open a gap can be missed."]}, "run_times": {"this_property": ["HSE06 single point with band energies, 2 runs (12 atoms, 72 k-points, bands at 5 k-points, spin-polarised): 50 to 85 s each on 16 vCPUs (Intel Xeon).", "PBEsol+U single point, 2 runs (12 atoms, 16 k-points, spin-polarised): 7 to 8 s each on 4 vCPUs (Intel Xeon).", "PBEsol+U search for the lowest filling of the orbitals (12 atoms, 16 k-points, spin-polarised, light settings): 2.5 min on 4 vCPUs (Intel Xeon).", "Together these used 47 vCPU-minutes."]}}